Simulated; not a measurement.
{"formula": "LiLaOTe", "space_group": "P4/nmm", "property": "effective masses", "method": {"name": "r²SCAN without spin–orbit coupling or phonons, as the bare bands' conductivity masses, averaged over each edge's carriers at 300 K", "program": "The DFT code and BoltzTraP2 26.3.1", "known_error": "In our tests against HSE06 with spin–orbit coupling, r²SCAN's mean masses were 8% off for the electrons of 12 semiconductors and 13% off for the holes of nine, which were mostly too light."}, "notes": ["A carrier's mass is the harmonic mean over directions.", "The distance to the next band is the least at one k-point, among the states within 0.1 eV of the edge.", "Spin–orbit coupling on its heavy atoms can change the masses markedly.", "Coordinates of k are in the reciprocal axes of the conventional cell.", "The remaining notes are on the crystal's structure and ground state.", "The gap in r²SCAN is typically 20 to 30% too narrow, by our tests.", "With spin–orbit coupling a gap in r²SCAN is usually too narrow, so it needn't be nearer the real one than the gap without."], "values": {"electron_mass_mₑ": 1.2, "electron_masses_by_direction_mₑ": {"in the ab plane": 2.1, "along c": 0.64}, "electron_density_of_states_mass_mₑ": 3.3, "effective_density_of_conduction_states_at_300_K_per_cm3": 1.5e+20, "conduction_bottom_at": "near k = (0.43, 0.43, 0)", "distance_to_the_next_conduction_band_eV": 0.0, "hole_mass_mₑ": 0.59, "hole_masses_by_direction_mₑ": {"in the ab plane": 0.45, "along c": 1.7}, "hole_density_of_states_mass_mₑ": 3.2, "effective_density_of_valence_states_at_300_K_per_cm3": 1.5e+20, "valence_top_at": "near k = (0.12, 0, 0)", "distance_to_the_next_valence_band_eV": 0.0}, "structure": {"origin_choice": 2, "cell": {"a": 4.231, "c": 9.688}, "sites": [["Li", "2a", 0.75, 0.25, 0], ["La", "2c", 0.25, 0.25, 0.381], ["O", "2b", 0.75, 0.25, 0.5], ["Te", "2c", 0.25, 0.25, 0.8188]], "relaxed_in": "r²SCAN", "starting_structure": "a calculated one from the Alexandria database"}, "ground_state": {"method": "r²SCAN", "program": "dft", "energy_above_hull_meV_per_atom": 0, "magnetic_order": "none"}, "run_times": {"this_property": ["r²SCAN single point with band energies, 2 runs (8 atoms, 64 k-points): 5 s (bands at 2 k-points) and 13 s (bands at 40 k-points) on 4 vCPUs.", "r²SCAN single point with band energies, 5 runs (8 atoms, 64 k-points): from 5 s (bands at 203 k-points) to 10 s (bands at 320 k-points) on 16 vCPUs, summing to 37 s.", "BoltzTraP2, band interpolation and Boltzmann transport (8 atoms, 5 bands, 704 irreducible k-points): 26 s on 4 vCPUs (AMD EPYC).", "Together these used 13 vCPU-minutes."]}}